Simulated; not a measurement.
{"formula": "Zn3Mn2Ta6O20", "space_group": "P1", "property": "Bader charges", "method": {"name": "r²SCAN+U (U = 1.7 eV on Mn), with Bader's analysis of the density", "program": "our DFT code", "known_error": "In our tests on over 100 crystals, our DFT code's and VASP's mean charges of an element differed by 0.01 e in the median, and by about 0.3 e at most, in perchlorates, where our DFT code's match a calculation with all the electrons."}, "notes": ["Sites are numbered by element in the order of the structure's list, and are given only where an element's atoms differ by 0.05 e or more.", "A Bader charge is not an oxidation state: in a salt it's usually smaller, and in an alloy it also counts how the atoms share the space.", "Our own script averages the atoms' charges, and gives any maximum of the density on a bond between two like atoms of a non-metal or metalloid to those atoms.", "The values leave out spin–orbit coupling.", "The remaining notes are on the crystal's structure and ground state.", "In our tests on oxides of divalent Mn or Ni, the gap in r²SCAN with a U was mostly too narrow, by up to 1.8 eV.", "r²SCAN+U can choose the wrong magnetic order, or give one to a crystal that really has none."], "values": {"mean_charges_e": {"Zn": 1.39, "Mn": 1.58, "Ta": 3.03, "O": -1.28}, "charges_of_unlike_sites_e": {"Zn1": 1.36, "Zn2": 1.4, "Zn3": 1.42, "Ta1": 3.03, "Ta2": 3.04, "Ta3": 3.0, "Ta4": 3.04, "Ta5": 3.04, "Ta6": 3.05, "O1": -1.27, "O2": -1.28, "O3": -1.26, "O4": -1.32, "O5": -1.29, "O6": -1.31, "O7": -1.29, "O8": -1.26, "O9": -1.25, "O10": -1.27, "O11": -1.27, "O12": -1.28, "O13": -1.25, "O14": -1.28, "O15": -1.26, "O16": -1.29, "O17": -1.29, "O18": -1.3, "O19": -1.26, "O20": -1.27}, "mean_basin_volumes_Å3": {"Zn": 9.8, "Mn": 10.2, "Ta": 9.0, "O": 13.3}}, "structure": {"cell": {"a": 7.141, "b": 7.206, "c": 7.654, "alpha": 75.65, "beta": 76.04, "gamma": 85.97}, "sites": [["Zn", "1a", 0, 0, 0], ["Zn", "1a", 0.2492, 0.7623, 0.7528], ["Zn", "1a", 0.7118, 0.2996, 0.7733], ["Mn", "1a", 0.1231, 0.6484, 0.246], ["Mn", "1a", 0.5971, 0.1736, 0.2454], ["Ta", "1a", 0.0724, 0.131, 0.3859], ["Ta", "1a", 0.2538, 0.3216, 0.6322], ["Ta", "1a", 0.4363, 0.9669, 0.0034], ["Ta", "1a", 0.5779, 0.6194, 0.3914], ["Ta", "1a", 0.7721, 0.8178, 0.6222], ["Ta", "1a", 0.9139, 0.4864, 0.0053], ["O", "1a", 0.0457, 0.8799, 0.5973], ["O", "1a", 0.0541, 0.371, 0.2066], ["O", "1a", 0.1551, 0.482, 0.8056], ["O", "1a", 0.1653, 0.9814, 0.1994], ["O", "1a", 0.2568, 0.0838, 0.8165], ["O", "1a", 0.3007, 0.5655, 0.426], ["O", "1a", 0.3247, 0.1761, 0.4256], ["O", "1a", 0.3334, 0.7333, 0.9899], ["O", "1a", 0.485, 0.2229, 1.0012], ["O", "1a", 0.5109, 0.7732, 0.5891], ["O", "1a", 0.5372, 0.3761, 0.5964], ["O", "1a", 0.5547, 0.8615, 0.2101], ["O", "1a", 0.6627, 0.9674, 0.802], ["O", "1a", 0.675, 0.4723, 0.2071], ["O", "1a", 0.7759, 0.5745, 0.8033], ["O", "1a", 0.8012, 0.0619, 0.4176], ["O", "1a", 0.8352, 0.6708, 0.4194], ["O", "1a", 0.8537, 0.2237, 1.0002], ["O", "1a", 0.9602, 0.74, 0.013], ["O", "1a", 0.9974, 0.2764, 0.5966]], "relaxed_in": "r²SCAN+U (U = 1.7 eV on Mn)", "starting_structure": "a calculated one from the Materials Project"}, "ground_state": {"method": "r²SCAN+U", "program": "our DFT code", "energy_above_hull_meV_per_atom": 52, "magnetic_order": "ferrimagnetic"}, "notes_on_the_results": {"notes": ["The remaining notes are on the crystal's structure and ground state.", "Its opposed Mn moments are equal, as in an antiferromagnet, and it counts as ferrimagnetic only because no symmetry relates their sites."]}, "run_times": {"this_property": ["Our DFT code, r²SCAN+U single point with Bader charges (31 atoms, 120 k-points, spin-polarised): 2.5 min on 16 vCPUs (AMD EPYC)."]}}